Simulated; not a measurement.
{"material": "ZrO2 with B on 6.25% of the cation sites and compensating vacancies on 1.56% of the O sites, stress-free", "series": ["ZrO2 with 2 X on cation sites and 1 anion vacancy, in a cell of 32 formula units, stress-free: the element X changes", "Fluorite oxides with 2 B on cation sites and 1 anion vacancy, in a cell of 32 formula units, stress-free: the host changes", "ZrO2 with 2n B on cation sites and n anion vacancies, in a cell of 32 formula units, stress-free: the number n changes"], "method": "Plane-wave PAW DFT in our DFT code, with static nuclei, in a neutral periodic cell of 32 formula units, Zr30B2O63. Structures were searched with the learned potential PET-MAD, which also proposed the steps, and relaxed on r²SCAN+rVV10's forces at the k-point (¼, ¼, ¼). Values in r²SCAN, PBEsol and LDA are each relaxed again in that functional, on its own lattice, and HSE06's are single points on the r²SCAN+rVV10 structures. Energies, gaps and charges are taken on four k-points that include Γ, after a search for lower electronic states, which also tries spin in the main method, and in the others if the gap is narrow. A gap is between the last filled and the first empty level there, a defect's included. The smooth cutoff is centred at 570 eV, or 510 eV in HSE06. The cell's edges are free and its angles held, but for the monoclinic phase's own. The polar phase's long axis is a, its polar and spacer layers alternate along b, and its polar axis is c. Space groups are those of the pure oxides. Each phase was tested for a plateau by relaxing its atoms further, towards 0.001 eV/Å, and then its cell if they moved, and any fall of over 0.5 meV per formula unit was kept. The cations are in one fixed quasi-random arrangement. Coordinations are Hoppe's effective ones, with their weighted bond lengths. PET-MAD tried each compensating vacancy or guest anion on each site in turn, separately in each stress-free phase. The search for the tetragonal phase leans against forms in which Hf and Zr lose their eighth bond, and of two searches for a sevenfold phase, one that keeps it whole is preferred to one that half collapses. Two cells' levels are lined up by the mean electrostatic potential at their O atoms. There is no vibrational, surface or interface energy.", "known_errors": ["The checks against measurements give mean differences, for r²SCAN+rVV10 unless another method is named. Our marks were set beforehand. A value's is in brackets, and changes between compositions or stresses have to be within 50% of their size, with 80% going the right way.", "The polar phase's lattice constants, against measured ones of HfO2 with Ce, Y or Zr and of ZrO2: 0.6% off on 16 values (mark 1%). This met our marks.", "The HSE06 gap, against a film of Hf0.5Zr0.5O2: 6% too high on 1 value (mark 10%). This met our marks.", "The tetragonal phase's energy over the monoclinic's at 0 K, against the heats of that change in hot HfO2 and ZrO2: 28% too high on 2 values (mark 30%); the change is 98% off. This missed our marks.", "Whether the dopants with which one lab found a high remanent polarisation (Y, La, Sr, Ba, Nd, Sm and Er) favour polar over monoclinic HfO2, at 6.25%, more than those with a low one (Al, Ga, In, Mg, Co and Ni): 42 of 42 pairs go the right way. This met our marks. The order within either group wasn't tested.", "Which way HfO2's phases move with more Y, Sr, Ba, Mg or Ce, against experiment: 5 of 6 go the right way. This met our marks. The wrong one is Mg's.", "Other dopants weren't checked, nor the effects of vacancies or strain.", "VASP's r²SCAN+rVV10 differs by 6% on 23 energies (of 36 meV per formula unit on average).", "In undoped crystals, on 33 energies (of 47 meV per formula unit on average), the differences from the RPA are 6% for r²SCAN+rVV10, 33% for r²SCAN, 13% for PBEsol, 35% for LDA and 50% for HSE06.", "A doped cell's stress-free phases are searched twice, the second time harder. So a lower form may remain.", "Another quasi-random arrangement of the dopants changed 84 energies between phases by 24% on average, and 28 meV per formula unit at most."], "doubts": ["Some of these results are doubtful; see the notes after them."], "energy_over_the_polar_phase_meV_per_formula_unit": {"monoclinic (P2₁/c)": {"r²SCAN+rVV10": -44.9, "r²SCAN": -61.6, "PBEsol": -62.6, "LDA": -50.0, "HSE06": -77.3, "methods_agree_on_the_sign": "yes"}, "antipolar orthorhombic (Pbca)": {"r²SCAN+rVV10": -6.4, "r²SCAN": -4.1, "PBEsol": -3.0, "LDA": -3.9, "HSE06": -2.0, "methods_agree_on_the_sign": "too close to tell"}, "tetragonal (P4₂/nmc)": {"r²SCAN+rVV10": -26.7, "r²SCAN": -23.8, "PBEsol": -23.1, "LDA": -33.9, "HSE06": -23.9, "methods_agree_on_the_sign": "yes"}}, "lowest_of_these": {"r²SCAN+rVV10": "monoclinic", "r²SCAN": "monoclinic", "PBEsol": "monoclinic", "LDA": "monoclinic", "HSE06": "monoclinic"}, "r²SCAN+rVV10_over_the_polar_phase_in_two_other_quasi_random_arrangements_searched_once_meV_per_formula_unit": [{"monoclinic": -43.6, "antipolar": -12.8, "tetragonal": 15.5}, {"monoclinic": -43.5, "antipolar": -15.8, "tetragonal": -27.1}], "changes": {"from": "ZrO2, stress-free", "the monoclinic (P2₁/c) phase's energy over the polar phase's, in meV per formula unit": {"r²SCAN+rVV10": -10.7, "r²SCAN": -11.2, "PBEsol": -9.9, "LDA": -10.5, "HSE06": -14.6, "methods_agree_on_the_sign": "yes"}, "the antipolar orthorhombic (Pbca) phase's energy over the polar phase's, in meV per formula unit": {"r²SCAN+rVV10": 7.4, "r²SCAN": 5.9, "PBEsol": 8.2, "LDA": 9.3, "HSE06": 5.4, "methods_agree_on_the_sign": "yes"}, "the tetragonal (P4₂/nmc) phase's energy over the polar phase's, in meV per formula unit": {"r²SCAN+rVV10": -53.5, "r²SCAN": -54.2, "PBEsol": -49.1, "LDA": -44.0, "HSE06": -55.6, "methods_agree_on_the_sign": "yes"}, "the polar phase's gap, in eV": {"r²SCAN+rVV10": -0.34, "r²SCAN": -0.28, "PBEsol": -0.21, "LDA": -0.27, "HSE06": -0.28, "methods_agree_on_the_sign": "yes"}, "the polar phase's last filled and first empty levels, in eV": {"HSE06": [0.07, -0.21]}}, "phases": {"polar orthorhombic (Pca2₁)": {"search": "PET-MAD relaxed 99 starts, of which 91 kept this phase, and r²SCAN+rVV10 refined 17.", "r²SCAN+rVV10": {"a_b_c_A": [5.266, 5.046, 5.088], "volume_per_cation_site_A3": 33.8, "by_element": {"B": {"coordination": 3.0, "bond_A": 1.395, "bader_charge_e": 2.42}, "Zr": {"coordination": 6.6, "bond_A": 2.139, "bader_charge_e": 2.69}, "O": {"coordination": 3.1, "bond_A": 2.064, "bader_charge_e": -1.36}}, "mean_anion_shifts_from_fluorite_A": {"tetragonal_along_a": 0.35, "polar_along_c": 0.249, "antipolar_along_c": 0.284}, "rms_shift_from_the_pure_phase_A": 0.23}, "r²SCAN": {"a_b_c_A": [5.281, 5.058, 5.103]}, "PBEsol": {"a_b_c_A": [5.252, 5.037, 5.078]}, "LDA": {"a_b_c_A": [5.207, 5.002, 5.037]}, "gap_eV": {"r²SCAN+rVV10": 4.06, "r²SCAN": 4.12, "PBEsol": 3.66, "LDA": 3.63, "HSE06": 5.24}, "lowest_sites_found": [{"what": "anion vacancy", "bonded_sites": ["B", "Zr", "Zr"], "nearest_dopant_A": 2.1}]}, "monoclinic (P2₁/c)": {"search": "PET-MAD relaxed 91 starts, of which 90 kept this phase, and r²SCAN+rVV10 refined 15.", "r²SCAN+rVV10": {"a_b_c_A": [5.337, 5.141, 5.178], "angles_deg": [90.0, 90.0, 99.0], "volume_per_cation_site_A3": 35.08, "by_element": {"B": {"coordination": 3.0, "bond_A": 1.384, "bader_charge_e": 2.42}, "Zr": {"coordination": 6.6, "bond_A": 2.137, "bader_charge_e": 2.68}, "O": {"coordination": 3.1, "bond_A": 2.063, "bader_charge_e": -1.35}}}, "r²SCAN": {"a_b_c_A": [5.353, 5.156, 5.186], "angles_deg": [90.0, 90.0, 99.0]}, "PBEsol": {"a_b_c_A": [5.325, 5.133, 5.17], "angles_deg": [90.0, 90.0, 99.3]}, "LDA": {"a_b_c_A": [5.281, 5.094, 5.135], "angles_deg": [90.0, 90.0, 99.3]}, "gap_eV": {"r²SCAN+rVV10": 4.15, "r²SCAN": 4.17, "PBEsol": 3.65, "LDA": 3.64, "HSE06": 5.26}, "last_filled_and_first_empty_levels'_shifts_from_the_polar_phase_eV": {"HSE06": [-0.04, -0.01]}, "lowest_sites_found": [{"what": "anion vacancy", "bonded_sites": ["B", "Zr", "Zr"], "nearest_dopant_A": 2.0}]}, "antipolar orthorhombic (Pbca)": {"search": "PET-MAD relaxed 91 starts, of which 91 kept this phase, and r²SCAN+rVV10 refined 16.", "r²SCAN+rVV10": {"a_b_c_A": [5.242, 5.068, 5.063], "volume_per_cation_site_A3": 33.62, "by_element": {"B": {"coordination": 3.0, "bond_A": 1.388, "bader_charge_e": 2.42}, "Zr": {"coordination": 6.7, "bond_A": 2.142, "bader_charge_e": 2.69}, "O": {"coordination": 3.1, "bond_A": 2.066, "bader_charge_e": -1.36}}}, "r²SCAN": {"a_b_c_A": [5.252, 5.082, 5.078]}, "PBEsol": {"a_b_c_A": [5.23, 5.059, 5.053]}, "LDA": {"a_b_c_A": [5.191, 5.021, 5.013]}, "gap_eV": {"r²SCAN+rVV10": 3.95, "r²SCAN": 4.01, "PBEsol": 3.48, "LDA": 3.45, "HSE06": 5.09}, "last_filled_and_first_empty_levels'_shifts_from_the_polar_phase_eV": {"HSE06": [0.02, -0.13]}, "lowest_sites_found": [{"what": "anion vacancy", "bonded_sites": ["B", "Zr", "Zr", "Zr"], "nearest_dopant_A": 2.2}]}, "tetragonal (P4₂/nmc)": {"search": "PET-MAD relaxed 91 starts, of which 88 kept this phase, and r²SCAN+rVV10 refined 8.", "r²SCAN+rVV10": {"a_b_c_A": [5.177, 5.092, 5.094], "volume_per_cation_site_A3": 33.57, "by_element": {"B": {"coordination": 3.0, "bond_A": 1.396, "bader_charge_e": 2.43}, "Zr": {"coordination": 6.5, "bond_A": 2.141, "bader_charge_e": 2.69}, "O": {"coordination": 3.1, "bond_A": 2.068, "bader_charge_e": -1.36}}, "rms_shift_from_the_pure_phase_A": 0.39, "share_of_Hf_and_Zr_with_eight_bonds_of_those_that_vacancies_allow": 0.3}, "r²SCAN": {"a_b_c_A": [5.19, 5.107, 5.107]}, "PBEsol": {"a_b_c_A": [5.16, 5.083, 5.085]}, "LDA": {"a_b_c_A": [5.11, 5.035, 5.041]}, "gap_eV": {"r²SCAN+rVV10": 4.19, "r²SCAN": 4.16, "PBEsol": 3.7, "LDA": 3.89, "HSE06": 5.38}, "last_filled_and_first_empty_levels'_shifts_from_the_polar_phase_eV": {"HSE06": [0.01, 0.15]}, "lowest_sites_found": [{"what": "anion vacancy", "bonded_sites": ["B", "Zr", "Zr", "Zr"], "nearest_dopant_A": 2.1}]}, "non-polar orthorhombic (Pbcn)": {"search": "PET-MAD relaxed 147 starts, of which 0 kept this phase, and r²SCAN+rVV10 refined 2.", "not_found": "In r²SCAN+rVV10 it relaxed to a structure nearer to the tetragonal phase. It ended 0.33 Å rms from the pure tetragonal phase, with 5 atoms over 0.7 Å from its sites, and 12% of the way to the antipolar phase. That end lies at +22.4 meV per formula unit from the polar phase."}}, "r²SCAN+rVV10_structure_of_the_polar_phase": {"cell_A": [[10.531, 0.0, 0.0], [0.0, 10.092, 0.0], [0.0, 0.0, 10.176]], "fractional_positions": {"B": "0.0517 0.9022 0.0101; 0.2894 0.4615 0.3302", "Zr": "0.0131 0.0109 0.4997; 0.9717 0.2256 0.2462; 0.9835 0.2441 0.7546; 0.0104 0.5317 0.9861; 0.0126 0.5134 0.4961; 0.9859 0.7424 0.2488; 0.9839 0.7494 0.7410; 0.2282 0.0221 0.2396; 0.2306 0.0131 0.7542; 0.2532 0.2499 0.9905; 0.2636 0.2370 0.5020; 0.2325 0.5138 0.7448; 0.2685 0.7325 0.0075; 0.2562 0.7411 0.4876; 0.5075 0.0187 0.9963; 0.5113 0.0087 0.4969; 0.4829 0.2520 0.2523; 0.4810 0.2473 0.7480; 0.5169 0.5149 0.9938; 0.5180 0.5109 0.5014; 0.4840 0.7469 0.2449; 0.4769 0.7486 0.7447; 0.7281 0.0148 0.2421; 0.7320 0.0189 0.7483; 0.7668 0.2459 0.9983; 0.7653 0.2472 0.4997; 0.7354 0.5147 0.2452; 0.7342 0.5158 0.7492; 0.7626 0.7562 0.0032; 0.7619 0.7482 0.4965", "O": "0.1331 0.1846 0.1368; 0.1122 0.1440 0.3762; 0.1348 0.1416 0.6223; 0.1272 0.1652 0.8659; 0.1967 0.4190 0.4221; 0.0681 0.4117 0.6718; 0.1790 0.4273 0.9378; 0.1199 0.6517 0.1163; 0.1050 0.6508 0.3792; 0.1316 0.6487 0.6217; 0.1159 0.6545 0.8646; 0.0594 0.9169 0.1472; 0.1740 0.9077 0.4096; 0.0653 0.9153 0.6778; 0.1669 0.9128 0.9425; 0.3751 0.1273 0.1241; 0.3615 0.1050 0.3731; 0.3810 0.1084 0.6248; 0.3632 0.1107 0.8748; 0.3173 0.3786 0.2277; 0.4393 0.3344 0.4468; 0.3123 0.3423 0.6821; 0.4275 0.3471 0.9319; 0.3992 0.6262 0.1123; 0.3551 0.5799 0.3634; 0.3798 0.6099 0.6168; 0.3653 0.6091 0.8683; 0.3136 0.8516 0.1762; 0.4273 0.8331 0.4268; 0.3088 0.8461 0.6707; 0.4210 0.8528 0.9187; 0.6244 0.1539 0.1218; 0.6123 0.1472 0.3718; 0.6308 0.1505 0.6213; 0.6075 0.1500 0.8729; 0.5726 0.4127 0.1753; 0.6835 0.4121 0.4237; 0.5655 0.4174 0.6829; 0.6845 0.4182 0.9262; 0.6395 0.6499 0.1229; 0.6112 0.6465 0.3723; 0.6330 0.6482 0.6224; 0.6130 0.6556 0.8726; 0.5616 0.9143 0.1724; 0.6761 0.9130 0.4267; 0.5631 0.9146 0.6756; 0.6817 0.9206 0.9305; 0.8646 0.1121 0.1270; 0.8633 0.1065 0.3741; 0.8833 0.1125 0.6214; 0.8508 0.1299 0.8631; 0.8422 0.3601 0.1691; 0.9370 0.3453 0.4181; 0.8168 0.3524 0.6691; 0.9328 0.3571 0.9227; 0.8838 0.6115 0.1235; 0.8619 0.6121 0.3723; 0.8837 0.6133 0.6211; 0.8645 0.6257 0.8720; 0.8119 0.8419 0.1860; 0.9286 0.8459 0.4304; 0.8147 0.8477 0.6821; 0.9485 0.8514 0.9456"}}, "notes_on_the_results": {"doubts": ["The cell that is listed as tetragonal is so only on average. It has distorted with the cell's own period, and only 30% of the Hf and Zr that could have eight bonds keep them. An undistorted tetragonal phase would lie higher."]}, "run_times": ["one phase's search with PET-MAD, and its r²SCAN+rVV10 relaxations in our DFT code, 20 runs (95 atoms): 212 to 1,652 s each on 8 vCPUs (AMD EPYC, Intel Xeon).", "tighter r²SCAN+rVV10 relaxations of the phases in our DFT code, 12 runs (95 atoms): 76 to 105 s each on 8 vCPUs (Intel Xeon).", "r²SCAN+rVV10 single points in our DFT code, with a search for lower electronic states and Bader charges (95 atoms): 878 s on 16 vCPUs (Intel Xeon 6975P-C).", "the phases, bands and saddle relaxed again in r²SCAN, in our DFT code, with steps from PET-MAD (95 atoms): 1,967 s on 8 vCPUs (Intel Xeon).", "tighter r²SCAN relaxations of the phases in our DFT code (95 atoms): 222 s on 8 vCPUs (AMD EPYC).", "r²SCAN single points in our DFT code, with a search for lower electronic states (95 atoms): 185 s on 16 vCPUs (AMD EPYC).", "the phases, bands and saddle relaxed again in PBEsol, in our DFT code, with steps from PET-MAD (95 atoms): 3,038 s on 8 vCPUs (Intel Xeon).", "tighter PBEsol relaxations of the phases in our DFT code (95 atoms): 259 s on 8 vCPUs (AMD EPYC).", "PBEsol single points in our DFT code, with a search for lower electronic states (95 atoms): 82 s on 16 vCPUs (AMD EPYC).", "the phases, bands and saddle relaxed again in LDA, in our DFT code, with steps from PET-MAD (95 atoms): 5,170 s on 8 vCPUs (Intel Xeon).", "tighter LDA relaxations of the phases in our DFT code (95 atoms): 148 s on 8 vCPUs (AMD EPYC).", "LDA single points in our DFT code, with a search for lower electronic states (95 atoms): 65 s on 16 vCPUs (Intel Xeon).", "HSE06 single points in our DFT code, with a search for lower electronic states (95 atoms): 47 s on one H100.", "r²SCAN+rVV10 single points in our DFT code, with a search for lower electronic states, 2 runs (95 atoms): 173 to 265 s each on 16 vCPUs (Intel Xeon)."]}